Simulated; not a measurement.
{"material": "amorphous SiO₂/largely crystalline HfO₂ with an oxide layer of 75% Al and 25% Ga", "family": "dipole layers between amorphous silica and largely crystalline hafnia", "design": {"dopant": "Ga", "codopant": "Al", "share": 75}, "added_cations_1e14_per_cm2": {"Al": 5.44, "Ga": 1.81}, "method": "Learned potentials made this structure. NEP89 quenched the two films, and PET-MAD relaxed them, and then, with every mass set to 25 u, melted the middle of the stack at 5000 K, held it at 3200 K for 4.5 ps, cooled it to 1400 K in 9 ps and then to 100 K, and relaxed it. r²SCAN at 500 eV (PAW, Γ point, dipole correction) then relaxed it for up to 12 steps, towards 0.12 eV/Å. Atoms tagged 0 stayed where the potentials put them, and those tagged 2 moved as one body. The undoped stacks' and crystalline oxides' values were calculated beforehand in the DFT code, with the same PAW files. A threshold shift is the vacuum step of a blank, which is the same stack with a layer of HfO₂, less this stack's.", "check_against_measurements": "This method missed its check: for six elements, differences between mean shifts were 0.32 V off, where 0.25 was allowed and predicting no change gives 0.44. That supports a large change's direction, and not its size. The other quantities are unchecked. Measured with Al alone, in other stacks: +40 mV for each 10¹⁴/cm² (Suarez-Segovia et al., IEEE Electron Device Letters), and +0.12 V for 0.56 nm of its oxide (Zheng et al., IEEE Transactions on Electron Devices, 2022). No measured shift was compared for Ga.", "limits": "There is no silicon channel, gate metal or fixed charge, and the layer was put at the interface by hand. The potentials have no explicit long-range electrostatics. PET-MAD's energies favour large dipoles more than r²SCAN's do, so it probably exaggerates differences between layers. The slab's free faces can set its gap. The melt's height is fixed by an assumed volume for each oxide, which the added thickness mostly repeats.", "note": "This is one small glass. Its step scatters from glass to glass by 0.6 to 1.2 V, depending on the layer, so only the mean of many is a prediction. A state's shares are as the DFT code divides it among the atoms, and another division would give other shares.", "zero_of_the_shifts": "The blank only adds HfO₂ to HfO₂, which should shift nothing, yet its vacuum step lies 0.26 ± 0.05 V from that of the stack with no layer, for an unknown cause. So the zero of these shifts is unsure by about that much, and those from the blank were mostly more negative than the measured ones.", "threshold_shift_of_all_cells_V": {"mean": 0.193, "standard_error": 0.076, "cells": 128, "mean_from_the_stack_with_no_layer": 0.458}, "r2SCAN": {"vacuum_step_hafnia_less_silica_eV": -1.325, "slab_gap_eV": 4.06, "highest_filled_state_shares": {"Si": 0.0, "O": 0.95, "Hf": 0.05, "Ga": 0.0, "Al": 0.0}, "lowest_empty_state_shares": {"Si": 0.01, "O": 0.48, "Hf": 0.45, "Ga": 0.02, "Al": 0.05}, "threshold_shift_V": -0.067, "largest_force_left_eV_per_angstrom": 0.091, "dopants": {"Al": {"effective_coordination_number": 4.09, "oxygen_bond_angstrom": 1.782, "share_of_its_oxygens_on_Si": 0.33, "share_of_its_oxygens_on_Hf": 0.56}, "Ga": {"effective_coordination_number": 3.68, "oxygen_bond_angstrom": 1.842, "share_of_its_oxygens_on_Si": 0.0, "share_of_its_oxygens_on_Hf": 0.71}}, "Si_O_Si_bridges": 45, "oxygens_on_one_Si": 6, "O_O_bonds": 0}, "structure_from_the_learned_potentials": {"cell_angstrom": [10.5, 10.5, 28.0], "elements": "Si O O O O O O O O O Si Si O Si O O O O O Si O O Si Si Si O O Si O O O O O Si Si Si Si O O O Si O Si O O Si O Si O O O O O O O Si Si O O Si O Si Si O O Si O O O O O Si Hf Hf O Hf Hf O O O Hf O Hf O O O O O O O O O O O Hf Hf O O O O O O O O O O O Hf O O O Hf O Hf Hf O Hf O O Hf O Hf Hf O O Hf O O Hf O O Hf Hf O Hf O O O Hf O Hf O O Hf Ga Al O Al Ga O O O Al O O O O O Al O Al O O Al", "tags": "01001000000011111010000110011010001111010101011010101011001001100001111011121212221222222221112211222112122112121211121212221112211121211112122111111111111111111111", "positions_angstrom": [[1.001, 0.464, 6.018], [0.135, 9.96, 10.413], [0.733, 9.462, 5.392], [10.414, 1.648, 5.677], [3.881, 1.042, 12.554], [9.079, 9.995, 8.355], [3.467, 5.588, 7.23], [7.79, 6.24, 5.03], [2.524, 7.428, 5.405], [0.857, 7.606, 7.343], [3.625, 1.691, 6.482], [9.263, 5.832, 5.613], [3.971, 10.457, 15.406], [6.043, 9.334, 11.183], [6.098, 2.373, 11.99], [8.308, 3.668, 11.924], [6.535, 5.56, 11.434], [1.061, 4.887, 7.58], [1.25, 9.439, 13.904], [0.24, 6.236, 7.973], [2.949, 3.075, 6.968], [9.174, 3.035, 7.71], [0.988, 7.881, 5.741], [8.033, 5.05, 11.112], [2.906, 4.716, 10.956], [4.939, 6.402, 5.082], [7.831, 2.153, 5.652], [10.208, 0.86, 11.224], [0.272, 6.544, 9.572], [4.55, 7.909, 7.162], [4.612, 1.837, 9.96], [6.599, 3.22, 7.71], [0.977, 0.293, 7.624], [2.572, 4.368, 7.843], [7.595, 2.314, 11.421], [10.437, 0.202, 8.907], [0.276, 6.356, 11.198], [7.387, 9.119, 10.237], [10.41, 6.859, 5.02], [5.476, 7.944, 11.802], [3.802, 6.824, 6.197], [7.642, 2.258, 9.822], [9.294, 2.764, 6.086], [8.101, 4.765, 9.498], [5.089, 1.95, 5.814], [5.38, 6.588, 10.941], [2.797, 4.225, 9.415], [7.906, 3.385, 8.687], [0.565, 1.265, 12.479], [3.947, 0.714, 7.715], [1.673, 5.26, 15.497], [9.305, 6.053, 7.237], [10.279, 1.647, 9.761], [6.349, 5.993, 7.192], [3.912, 5.968, 11.109], [4.511, 2.141, 11.568], [7.565, 9.588, 8.686], [6.233, 4.165, 5.255], [9.246, 5.976, 11.557], [6.339, 5.727, 5.585], [6.504, 0.295, 8.46], [4.966, 0.553, 9.012], [0.071, 8.406, 13.583], [2.498, 0.951, 5.57], [7.126, 8.416, 7.667], [6.422, 2.822, 6.123], [9.533, 4.225, 5.36], [1.439, 5.225, 11.484], [5.631, 6.996, 9.415], [3.585, 3.483, 11.748], [4.87, 9.841, 10.123], [5.906, 7.376, 7.897], [2.055, 2.843, 18.87], [8.79, 3.01, 18.894], [7.284, 6.974, 13.884], [8.838, 6.962, 22.551], [5.362, 8.224, 18.854], [1.834, 8.217, 20.967], [3.435, 9.389, 19.208], [1.838, 0.242, 21.161], [3.587, 9.629, 21.45], [5.337, 8.217, 20.969], [7.152, 5.426, 17.473], [0.09, 5.813, 22.974], [3.587, 3.006, 22.922], [8.837, 5.49, 21.165], [0.087, 8.252, 22.923], [5.336, 2.966, 20.965], [7.083, 3.005, 22.921], [7.086, 8.255, 22.926], [3.588, 0.566, 22.975], [6.579, 6.796, 18.723], [3.587, 7.062, 18.096], [10.164, 7.383, 14.835], [3.587, 4.378, 21.45], [0.087, 9.627, 21.453], [9.09, 1.562, 17.435], [6.917, 4.654, 15.482], [0.088, 3.004, 22.92], [7.086, 0.565, 22.98], [1.838, 2.967, 20.965], [6.88, 9.527, 19.32], [8.957, 4.456, 17.49], [3.588, 5.815, 22.978], [5.32, 9.825, 17.388], [8.836, 8.217, 20.969], [5.339, 0.241, 21.161], [10.496, 10.261, 17.37], [5.984, 7.728, 15.999], [5.336, 5.492, 21.162], [8.507, 6.707, 16.591], [7.087, 9.628, 21.455], [0.252, 9.378, 19.193], [1.839, 6.962, 22.549], [5.392, 2.979, 18.776], [7.168, 1.681, 19.263], [7.209, 0.314, 17.812], [8.836, 0.241, 21.166], [1.752, 9.187, 17.093], [5.338, 1.713, 22.549], [6.917, 9.933, 14.991], [8.837, 1.713, 22.55], [5.337, 6.963, 22.551], [7.086, 5.816, 22.975], [1.483, 1.139, 17.868], [3.275, 0.071, 17.503], [3.873, 1.607, 18.642], [0.088, 0.565, 22.976], [1.838, 1.714, 22.548], [10.412, 0.71, 15.413], [6.259, 2.046, 17.017], [1.761, 7.983, 18.785], [7.086, 4.378, 21.45], [0.201, 3.608, 19.274], [0.088, 4.378, 21.45], [5.2, 4.567, 17.453], [7.116, 4.208, 19.246], [8.656, 9.529, 17.007], [10.304, 5.705, 16.321], [1.84, 5.492, 21.159], [8.105, 8.134, 15.216], [3.583, 8.256, 22.92], [8.836, 2.967, 20.967], [3.436, 5.446, 16.816], [6.412, 2.863, 15.323], [3.828, 1.383, 14.26], [10.346, 3.526, 15.538], [7.769, 0.152, 13.537], [5.955, 6.134, 14.741], [2.149, 1.936, 14.646], [9.093, 9.295, 13.617], [8.606, 1.053, 11.897], [9.353, 2.085, 15.662], [7.937, 1.832, 14.609], [0.837, 6.478, 17.82], [4.23, 5.856, 15.108], [6.47, 10.241, 12.421], [2.483, 3.553, 17.018], [1.617, 3.46, 15.456], [0.479, 7.614, 12.214], [1.016, 0.654, 14.034], [3.582, 4.092, 19.37], [4.814, 2.71, 14.623], [5.396, 9.37, 15.633]]}, "structure_after_r2SCAN": {"cell_angstrom": [10.5, 10.5, 28.0], "elements": "Si O O O O O O O O O Si Si O Si O O O O O Si O O Si Si Si O O Si O O O O O Si Si Si Si O O O Si O Si O O Si O Si O O O O O O O Si Si O O Si O Si Si O O Si O O O O O Si Hf Hf O Hf Hf O O O Hf O Hf O O O O O O O O O O O Hf Hf O O O O O O O O O O O Hf O O O Hf O Hf Hf O Hf O O Hf O Hf Hf O O Hf O O Hf O O Hf Hf O Hf O O O Hf O Hf O O Hf Ga Al O Al Ga O O O Al O O O O O Al O Al O O Al", "tags": "01001000000011111010000110011010001111010101011010101011001001100001111011121212221222222221112211222112122112121211121212221112211121211112122111111111111111111111", "positions_angstrom": [[1.001, 0.464, 6.018], [0.202, 9.934, 10.363], [0.733, 9.462, 5.392], [10.414, 1.648, 5.677], [4.012, 0.887, 12.37], [9.079, 9.995, 8.355], [3.467, 5.588, 7.23], [7.79, 6.24, 5.03], [2.524, 7.428, 5.405], [0.857, 7.606, 7.343], [3.625, 1.691, 6.482], [9.263, 5.832, 5.613], [4.334, 10.134, 15.149], [6.08, 9.316, 11.196], [6.179, 2.282, 11.915], [8.341, 3.611, 11.919], [6.567, 5.539, 11.456], [1.061, 4.887, 7.58], [1.625, 9.304, 13.598], [0.24, 6.236, 7.973], [2.949, 3.075, 6.968], [9.174, 3.035, 7.71], [0.988, 7.881, 5.741], [8.069, 5.012, 11.135], [2.97, 4.633, 10.944], [4.939, 6.402, 5.082], [7.831, 2.153, 5.652], [10.314, 0.841, 11.162], [0.3, 6.485, 9.553], [4.55, 7.909, 7.162], [4.668, 1.869, 9.88], [6.599, 3.22, 7.71], [0.977, 0.293, 7.624], [2.572, 4.368, 7.843], [7.684, 2.243, 11.382], [10.45, 0.184, 8.884], [0.355, 6.217, 11.143], [7.405, 9.103, 10.231], [10.41, 6.859, 5.02], [5.497, 7.92, 11.802], [3.802, 6.824, 6.197], [7.717, 2.218, 9.788], [9.294, 2.764, 6.086], [8.091, 4.752, 9.516], [5.089, 1.95, 5.814], [5.401, 6.561, 10.941], [2.863, 4.18, 9.398], [7.906, 3.385, 8.687], [0.712, 1.255, 12.382], [3.947, 0.714, 7.715], [2.061, 5.013, 15.173], [9.305, 6.053, 7.237], [10.35, 1.64, 9.718], [6.349, 5.993, 7.192], [3.948, 5.908, 11.111], [4.595, 2.09, 11.49], [7.565, 9.588, 8.686], [6.233, 4.165, 5.255], [9.335, 5.879, 11.554], [6.339, 5.727, 5.585], [6.504, 0.295, 8.46], [4.975, 0.543, 8.995], [0.394, 8.31, 13.391], [2.498, 0.951, 5.57], [7.126, 8.416, 7.667], [6.422, 2.822, 6.123], [9.533, 4.225, 5.36], [1.475, 5.058, 11.445], [5.642, 6.984, 9.419], [3.656, 3.406, 11.745], [4.91, 9.858, 10.146], [5.906, 7.376, 7.897], [2.465, 2.531, 18.547], [9.192, 2.673, 18.593], [7.672, 6.845, 13.632], [9.267, 6.558, 22.232], [5.782, 7.882, 18.533], [2.264, 7.812, 20.648], [3.848, 9.028, 18.915], [2.267, -0.163, 20.843], [4.016, 9.224, 21.132], [5.766, 7.812, 20.65], [7.549, 5.091, 17.172], [0.519, 5.408, 22.656], [4.016, 2.601, 22.603], [9.266, 5.085, 20.846], [0.516, 7.848, 22.605], [5.765, 2.562, 20.647], [7.512, 2.6, 22.602], [7.516, 7.85, 22.608], [4.018, 0.161, 22.656], [6.975, 6.437, 18.428], [3.982, 6.739, 17.744], [10.559, 7.278, 14.649], [4.017, 3.973, 21.132], [0.516, 9.223, 21.134], [9.501, 1.235, 17.167], [7.316, 4.41, 15.148], [0.517, 2.6, 22.601], [7.515, 0.161, 22.661], [2.267, 2.563, 20.647], [7.307, 9.15, 18.988], [9.354, 4.121, 17.178], [4.017, 5.41, 22.659], [5.696, 9.539, 17.133], [9.266, 7.812, 20.65], [5.768, -0.163, 20.842], [10.931, 9.934, 17.09], [6.353, 7.459, 15.771], [5.765, 5.087, 20.843], [8.887, 6.38, 16.283], [7.516, 9.223, 21.136], [0.683, 9.032, 18.903], [2.268, 6.557, 22.23], [5.794, 2.653, 18.469], [7.582, 1.316, 18.976], [7.614, -0.017, 17.505], [9.265, -0.164, 20.847], [2.153, 8.848, 16.795], [5.767, 1.308, 22.23], [7.319, 9.74, 14.931], [9.266, 1.308, 22.232], [5.766, 6.558, 22.232], [7.515, 5.411, 22.656], [1.884, 0.815, 17.595], [3.668, -0.268, 17.245], [4.276, 1.29, 18.317], [0.517, 0.16, 22.657], [2.268, 1.31, 22.23], [10.782, 0.44, 15.178], [6.701, 1.786, 16.749], [2.173, 7.627, 18.484], [7.515, 3.974, 21.132], [0.609, 3.279, 18.968], [0.517, 3.974, 21.131], [5.596, 4.255, 17.126], [7.519, 3.857, 18.932], [9.09, 9.184, 16.778], [10.683, 5.409, 16.037], [2.269, 5.088, 20.84], [8.51, 7.92, 15.033], [4.012, 7.851, 22.602], [9.266, 2.562, 20.648], [3.866, 5.161, 16.444], [6.764, 2.634, 15.079], [4.167, 1.087, 14.087], [10.738, 3.256, 15.256], [8.056, -0.008, 13.424], [6.378, 5.912, 14.434], [2.513, 1.68, 14.46], [9.418, 9.178, 13.442], [8.719, 0.978, 11.81], [9.739, 1.822, 15.43], [8.294, 1.612, 14.408], [1.187, 6.151, 17.552], [4.659, 5.574, 14.743], [6.599, 10.148, 12.466], [2.868, 3.304, 16.724], [1.997, 3.222, 15.171], [0.691, 7.511, 12.025], [1.36, 0.494, 13.79], [4.014, 3.741, 19.067], [5.134, 2.412, 14.478], [5.767, 9.09, 15.39]]}, "run_times": ["melt and quench of 2 cells with the learned potential PET-MAD, 64 runs (164 atoms): 2,020 to 6,448 s each on 4 vCPUs (AMD EPYC, Intel Xeon).", "r²SCAN relaxation, 128 runs (164 atoms): 102 to 666 s each on 16 vCPUs (AMD EPYC, Intel Xeon).", "HSE06 single point, 4 runs (164 atoms): 408 to 1,128 s each on 16 vCPUs (AMD EPYC, Intel Xeon)."]}